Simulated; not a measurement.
{"formula": "SrAg2InGa", "space_group": "Imm2", "property": "electron–phonon coupling and superconductivity", "method": {"name": "Harmonic phonons and their coupling to the electrons by linear response in r²SCAN, without spin–orbit coupling, and then the isotropic Eliashberg equations, with an assumed μ* of 0.13, the conventional value (arXiv:cond-mat/9604124), which we take at the phonons' root mean square energy", "program": "dft", "known_error": "In our tests on 39 superconductors it gave 0.3 to 5.5 times the measured transition temperature, and typically 1.3 times, on 20 its λ was typically 1.5 times the value inferred from experiment, and a few metals that hardly superconduct, or don't, got transitions of up to 12 K."}, "notes": ["The mesh of phonons stands for a supercell 11 Å wide. The electrons' smearing of 0.4 eV, with which the phonons were calculated, can hide a weak charge-density wave. For the sums over the Fermi surface, the phonons and their coupling were interpolated onto a much denser mesh.", "A transition temperature of zero means that none was found down to 0.1 K.", "Our own script gets the gap at 0 K, which is Δ and not 2Δ, from the isotropic transition by Mitrović's fit, the coherence length from that gap, and the penetration depth from λ and the plasma energy, as means over directions for a crystal without defects."], "caution": "Some of these results are doubtful; see the notes after them.", "values": {"electron_phonon_coupling_lambda": 0.41, "lambda_by_the_element_that_moves": {"Sr": 0.06, "Ag": 0.18, "In": 0.09, "Ga": 0.08}, "three_lowest_branches_share_of_lambda_percent": 45, "most_strongly_coupled_share_of_the_zone_that_gives_half_of_lambda_percent": 41, "superconducting_temperature_K": 0.17, "superconducting_temperature_at_other_mu_star_K": {"0.10": 0.38, "0.16": 0}, "superconducting_temperature_anisotropic_K": 0.16, "superconducting_temperature_by_mcmillans_formula_K": 0.21, "superconducting_temperature_by_allen_and_dynes_formula_K": 0.21, "superconducting_gap_meV": 0.026, "london_penetration_depth_nm": 45, "coherence_length_nm": 4700, "sommerfeld_coefficient_with_phonon_enhancement_mJ_per_K2_per_mol_of_formula_units": 6.2, "states_of_both_spins_at_fermi_level_per_eV_per_atom": 0.37, "plasma_energy_eV": 5.2, "root_mean_square_fermi_speed_1e6_m_per_s": 0.81, "coupling_weighted_logarithmic_mean_phonon_energy_meV": 8.0, "coupling_weighted_root_mean_square_phonon_energy_meV": 11, "lambda_times_mean_square_phonon_energy_meV2": 50, "phonon_energy_below_which_half_of_lambda_lies_meV": 7.8, "highest_phonon_energy_meV": 24}, "structure": {"cell": {"a": 4.51, "b": 4.599, "c": 11.389}, "sites": [["Sr", "2a", 0, 0, 0], ["Ag", "2a", 0, 0, 0.3888], ["Ag", "2b", 0, 0.5, 0.7323], ["In", "2b", 0, 0.5, 0.2498], ["Ga", "2a", 0, 0, 0.6139]], "relaxed_in": "r²SCAN", "starting_structure": "a calculated one from the Alexandria database"}, "ground_state": {"method": "r²SCAN", "program": "dft", "energy_above_hull_meV_per_atom": 27, "magnetic_order": "none"}, "notes_on_the_results": {"notes": ["The density of states is averaged over much less than 0.1 eV, and a mean over that range differs from it.", "The anisotropic transition temperature is from equations that let the gap vary over the Fermi surface, and follow the density of states away from the Fermi level. At a quarter of that temperature, the middle 90% of the states at the Fermi level have gaps of 0.020 to 0.029 meV, a spread of 39% of their mean. With a transition under 1 K, that spread is unsure, and isn't among the values.", "With an eighth of the points on the mesh for the Fermi surface, λ comes out within 1%, and the transition within 0.1 K. The density of states on the mesh for the Fermi surface is 7% below the converged one, so λ is probably about as much too low. The figure that is given for the states at the Fermi level is the converged one, and not the mesh's. There were 2 runs, in which the phonons' mesh, the k-points and the Fermi surface's mesh stood for supercells of the following widths. At 11, 34 and 90 Å, the Fermi surface wasn't well resolved, and λ was 0.41. The run at 11, 34 and 134 Å gave this result. The phonons' own mesh wasn't refined. The phonons were calculated directly at none of the wavevectors that would double the primitive cell, so an instability there could be missed."]}, "run_times": {"this_property": ["r²SCAN single point, 2 runs (5 atoms): 8 s (75 k-points) and 40 s (864 k-points) on 4 vCPUs (Intel Xeon).", "r²SCAN relaxation (5 atoms, 320 k-points, 5 steps): 38 s on 4 vCPUs (Intel Xeon).", "r²SCAN DFPT electron–phonon coupling with its ground state, Boltzmann resistivity and Eliashberg equations (5 atoms, 243 k-points, 9-point q-mesh, 4,608-point fine k- and q-mesh): 3.1 h on 16 vCPUs (Intel Xeon).", "r²SCAN DFPT electron–phonon coupling with its ground state, Boltzmann resistivity and Eliashberg equations (5 atoms, 243 k-points, 9-point q-mesh, 15,552-point fine k- and q-mesh): 71 min on 60 vCPUs (Intel Xeon).", "Together these used 120 vCPU-hours."]}}